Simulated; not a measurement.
{"title": "Selective deposition: MoO₂Cl₂ [dichlorodioxomolybdenum] on a layer of the inhibitor SiMe₃(NEt₂) [(diethylamino)trimethylsilane] on amorphous Al₂O₃ with 7.2 OH per nm²", "layer": {"each_molecule_binds_by": "SiMe₃(NEt₂) + H* → SiC₃H₉* + C₄H₁₁N", "molecules_in_the_full_cell": 3, "molecules_per_nm2": 2.7, "note": "The layer is taken as given here, whether or not it would form and last at a process's temperature."}, "notation": "A star marks what is bound to the surface, and an inhibitor's group is written as its formula in square brackets.", "series": [{"series": "Selective deposition: MoO₂Cl₂ [dichlorodioxomolybdenum] on a layer of SiMe₃(NEt₂) [(diethylamino)trimethylsilane] on each surface", "what_changes": "the surface"}, {"series": "Selective deposition: each precursor on a layer of SiMe₃(NEt₂) [(diethylamino)trimethylsilane] on amorphous Al₂O₃ with 7.2 OH per nm²", "what_changes": "the precursor"}, {"series": "Selective deposition: MoO₂Cl₂ [dichlorodioxomolybdenum] on a layer of each inhibitor on amorphous Al₂O₃ with 7.2 OH per nm²", "what_changes": "the inhibitor"}], "method": {"slab": "The slab was cut from a glass that the learned potential PET-MAD-S 1.6 quenched from the melt, and that r²SCAN+rVV10 relaxed to zero stress. Its lower part is held, and carries three split water molecules. That potential placed the water, and annealed the slab, and r²SCAN+rVV10 then chose among several forms. Learned potentials proposed the layer's packing. For this record DFT relaxed all but the 52 held atoms of the slab's 147 (Al₃₆Si₃C₉H₃₈O₆₁), in a periodic cell of 10.36 by 10.70 Å at 90° (1.11 nm²) that is 27.5 Å high. Those atoms and that height are the full layer's.", "dft": "Plane-wave PAW DFT, with a cutoff of 540 eV (around which the plane waves fade out), the Γ point alone, Gaussian smearing of 0.01 eV and a dipole correction. Each gas is one molecule in a box, at the same cutoff. Structures were converged on r²SCAN+rVV10's own forces, to 0.05 eV/Å, or at worst 0.1, unless a doubt says otherwise, by our optimiser, in which a learned potential only chooses the next point. Each energy is then a single point with a search for lower electronic states, magnetic ones included. The values in HSE06-D3(BJ), optB88-vdW, rev-vdW-DF2 and ωB97M-V are such single points on r²SCAN+rVV10's structures, and not those methods' own minima or saddles.", "search": "The structures were proposed by the potential PET-MAD (PET-MAD-S 1.6, learned from r²SCAN without spin), with D3(BJ) added. For binding, the whole precursor was dropped on the layer from up to 32 starts, and the lowest were briefly annealed with the layer. A reaction's own start counts as bound too, unless the potential's way in to it has a hump that would hinder it. A lower start behind such a hump is noted, or listed as a reaction if it binds by over 1.8 eV. Each search's energies count from the lowest, in DFT, of a few forms of the layer alone, among them any lower one that it had itself made. These reactions were searched, unless a note says otherwise: up to three sorts with the face itself, at the roomiest places that the layer leaves, and the likeliest of a few sorts of attack on the inhibitor. For each, the precursor was lowered into the layer from up to 32 starts, held with its bonds half made, and annealed. The lowest structures were climbed to saddles, or scanned along those bonds. Where the top was low, the precursor was also drawn back out by stages, to look for a higher point on its way in. DFT then converged the best path's top and its products, but didn't follow the path between them. A saddle has a negative curvature in DFT along the reacting bonds, and may have soft unstable motions besides. Where none was reached, the top is a structure that springs held, without the springs' energy, which can lie above or below the true saddle. Where the way in has a top too, the values are for the one whose free energy at 500 K is estimated to be higher, and each rate takes whichever is higher by its own method and temperature. A second learned potential also annealed some of the best structures, and its structure is used where DFT found that clearly lower. A lower pose or path, or another reaction altogether, may exist.", "states": "All of these are r²SCAN+rVV10's, unless a key names another method. An atom's number is its place in the cell, and a bonded neighbour is any atom within about 1.3 times the sum of the covalent radii, which at a saddle can be a mere contact. Energies count from the surface before the step, with any arriving gas far away. A slab's gap and edges are those of the whole thin slab at its k-points, surface states and underside included, so they aren't the material's own. The dipole is the whole cell's, and is positive where its positive end is on top. The room above a site is the mean distance to the inhibitors' nearest heavy atom from points 1.5, 3 and 4.5 Å above it, each counted up to 6 Å. Positions are those of the precursor and the atoms that hold it, with the vacuum along +z.", "rates": "Rates are by transition-state theory, from each named method's energies on r²SCAN+rVV10's structures, with a value for each temperature. The spread is the range of the methods' logarithms. rev-vdW-DF2 and optB88-vdW are close kin, so their agreement shows little. Gases are ideal, with their translation, rigid rotation, symmetry number and spin. Calculated vibrations are r²SCAN+rVV10's harmonic ones, of the whole molecule and of the surface's light atoms that it engages. A small imaginary one counts as real, and any under 50 cm⁻¹ is raised to that. Estimated vibrations come from a rule of ours, which turns a gas's rigid motions into soft vibrations and is fitted to calculated ones, so their prefactors are only typical ones. On 919 calculated states, most of them outside that fit, it misses the free energy's thermal part by 12% on average (about 13-fold in a rate at 280 °C), and by far more with bulky ligands, so it's shifted to match a like calculated state where there is one. Every site is taken to cover 0.2 nm², to match the calculated one, to ignore its neighbours and to trap each molecule that strikes it while it's empty. Desorption follows from that by detailed balance. “At once” marks a constant over kT/h, about 10¹³ s⁻¹, where this theory fails and no spread is given. A reaction's rate is how fast an unreacted site is converted for good, if that were its only reaction. A product can fall back until its by-product leaves, or until a further step uses it up, which is assumed to take a second. Only the time that a site spends unreacted is counted, so a rate can exceed that step's. The rate includes the wait for a molecule, so it can't exceed the collisions, and methods that all reach that limit may still differ on the barrier. Tunnelling, other conformers and a weakly bound molecule's free gliding are left out, so the spread isn't the whole error. These are single steps on an ideal face, and not rates of growth."}, "known_errors": ["This method's transition states missed our check against measurements: r²SCAN+rVV10 put 18 of 19, mostly of small molecules on silicon and metals, lower against the gas than experiments do, and was off by 0.38 eV on average (76% of their mean size, or 3.7 decades in a rate at 250 °C), and rev-vdW-DF2 by 0.30 eV (59%). A second check judged r²SCAN+rVV10's mean errors by pass marks that we fixed beforehand. Its measurements are mostly of small molecules, and its desorptions mostly of weakly bound ones, near 200 K. The 55 free-energy barriers to desorption from metals were 22% off, mostly too high, which passes, but is no better than guessing one value for all (rev-vdW-DF2 was 30% off, mostly too low, and misses). Without Au and Ag r²SCAN+rVV10's error is 32%, which would miss. The 31 on bare oxides and graphite were 18% off, which passes (rev-vdW-DF2 was 29% off, and misses). The 20 prefactors of desorption were 1.5 decades off, mostly too high, which only just passes, but is no better than guessing one value for all. The 16 free-energy barriers to a first reaction on metals were 26% off, mostly too low, which misses (rev-vdW-DF2 was 26% off, mostly too low, and misses). The 14 free-energy barriers to a layer's decomposition on metals were 51% off, mostly too high, which misses, and is no better than guessing one value for all (rev-vdW-DF2 was 50% off, and misses). The worst was four times too high, in a perfect layer that left its fragments no free site, and 3 more layers gave no value. The 10 chances that a precursor reacts at a collision were 4.2 decades off, too high in 8, which misses, and is no better than guessing one value for all (rev-vdW-DF2 was 4.0 decades off, too high in 8, and misses). About half of those references are our estimates from the dose that saturates a face, whereas the calculation is for its best site. The 12 chances that H₂ or CH₄ reacts at a collision with a metal were 1.6 decades off, too high in 12, which passes (rev-vdW-DF2 was 1.0 decades off, too high in 10, and passes). The 43 full layers' densities were 27% off, which misses. On metals the outcome was right for 42 of 43 molecules that react on heating, and 18 of 27 that leave whole, which misses. Another 5 of its slowest cases hadn't ended. No rate was checked for a precursor of Mo, Ru or Hf, on a native oxide, or for any precursor on a layer.", "The layer is one packing in a small periodic cell, on an ideal slab, and a missing molecule repeats in every cell. A real layer has a range of gaps, and boundaries and dirt, and can spread aside to make room. A co-reactant can also change it, as by hydrolysing a silane's remaining ligands. So these numbers don't say whether a real film grows. No barrier in a layer has been checked against a measurement.", "Forty cases on layers were searched again, from another seed and with twice the effort. In r²SCAN+rVV10, 76 bound states moved by 0.06 eV on average (5% of the binding), and three were lower by 0.2 to 0.9 eV. 126 reactions' tops moved by 0.15 eV (13% of their mean distance from the gas's level): 12 were lower by 0.2 to 1.3 eV, and 14 higher by 0.2 to 1.0. So the fastest rate at 250 °C moved over a hundredfold on 17 of 75 faces. Both searches share their potentials and their rules for sites, and can miss the same path.", "Outside the rates, energies are electronic ones, extrapolated to no smearing, with no zero-point, thermal or entropy terms and no spin–orbit coupling. They hold for this slab and coverage, and the slab's size wasn't varied for this case.", "These are calculated steps on ideal slabs, and no forecast of whether or where a film grows, even where the methods agree. A rule that we built on such steps called 22 of 50 published cases of selective deposition rightly (44%), where always saying “no selectivity” gets 25.", "The Al₂O₃ slab isn't in its lowest form. The values here count from the slab as it was prepared, unless they say otherwise."], "doubts": ["This is one patch of 1.1 nm² of one glass, whose sites differ from each other and from other patches'."], "on_the_full_layer": {"the_layer_alone": {"room_above_the_roomiest_site_Å": 3.1, "gap_eV": {"r²SCAN+rVV10": 4.23, "HSE06-D3(BJ)": 5.13}, "band_edges_from_the_vacuum_eV": {"r²SCAN+rVV10": {"highest_filled": -6.38, "lowest_empty": -2.15}, "HSE06-D3(BJ)": {"highest_filled": -7.06, "lowest_empty": -1.93}}, "dipole_e_Å": -0.26}, "binding": {"value": {"quantity": "adsorption energy of the whole precursor, which is negative where it binds", "eV": {"r²SCAN+rVV10": -0.6, "HSE06-D3(BJ)": -0.67, "optB88-vdW": -0.64, "rev-vdW-DF2": -0.38, "ωB97M-V": -0.61}, "agreement": "The slab's 5 methods with dispersion agree on the sign, and span 0.29 eV, or 48% of r²SCAN+rVV10's value."}, "held_by": "bonding of its O to the face's Al", "shortest_distances_Å": {"its O to the face's Al": 2.06}, "height_of_its_Mo_above_the_undisturbed_layer's_highest_heavy_atom_Å": -0.9, "bader_charge_of_the_bound_molecule_e": -0.05}, "reactions": [{"sort": "exchange of its Cl with the face's O–H", "equation": "O–H* + MoO₂Cl₂ → O–MoO₂Cl* + HCl"}, {"sort": "an attack across the Si–O bond that anchors the inhibitor", "equation": "O–[C₃H₉Si]* + MoO₂Cl₂ → O–MoOCl₂(O[C₃H₉Si])*", "outcome": "DFT converged a saddle, which in the learned potential leads from the whole precursor to the products. On the way in between the inhibitors, the potential found no hump that lay above both its own top of the reaction and a level 1.1 eV under the gas.", "values": [{"quantity": "energy of the saddle, from the layer and the gas apart", "eV": {"r²SCAN+rVV10": 0.81, "HSE06-D3(BJ)": 0.79, "optB88-vdW": 0.72, "rev-vdW-DF2": 0.92, "ωB97M-V": 0.82}, "agreement": "The slab's 5 methods with dispersion agree on the sign, and span 0.20 eV, or 25% of r²SCAN+rVV10's value."}, {"quantity": "barrier, from the bound precursor to the saddle", "eV": {"r²SCAN+rVV10": 1.41, "HSE06-D3(BJ)": 1.46, "optB88-vdW": 1.35, "rev-vdW-DF2": 1.3, "ωB97M-V": 1.44}, "agreement": "The slab's 5 methods with dispersion span 0.16 eV, or 11% of r²SCAN+rVV10's value."}, {"quantity": "reaction energy with all the products on the surface, from the layer and the gas apart", "eV": {"r²SCAN+rVV10": -0.51, "HSE06-D3(BJ)": -0.59, "optB88-vdW": -0.54, "rev-vdW-DF2": -0.34, "ωB97M-V": -0.48}, "agreement": "The slab's 5 methods with dispersion agree on the sign, and span 0.25 eV, or 49% of r²SCAN+rVV10's value."}], "states": [{"state": "the reaction's top", "energy_eV": 0.81, "lengths_Å": {"Si109–O149": 1.9, "Mo148–O105": 2.08, "Si109–O105": 1.95}, "height_of_its_Mo_above_the_undisturbed_layer's_highest_heavy_atom_Å": -0.8, "other_changes_among_the_surface's_own_bonds": "O79–H106 formed, and O69–H106 parted", "bonded_neighbours_Å": {"O105": "Al75 1.80, Si109 1.95, Mo148 2.08", "Si109": "C114 1.87, C118 1.89, C110 1.91, O149 1.90, O105 1.95", "Mo148": "O150 1.66, O149 1.77, O105 2.08, Cl151 2.28, Cl152 2.36", "O149": "Mo148 1.77, Si109 1.90"}, "bader_charges_e": {"O105": -1.48, "Si109": 3.02, "Mo148": 2.56, "O149": -1.07}, "gap_eV": {"r²SCAN+rVV10": 1.4, "HSE06-D3(BJ)": 2.36}, "dipole_e_Å": -0.28}, {"state": "the products on the surface", "energy_eV": -0.51, "lengths_Å": {"Si109–O149": 1.68, "Mo148–O105": 1.8, "Si109–O105": 3.43}, "height_of_its_Mo_above_the_undisturbed_layer's_highest_heavy_atom_Å": -1.1, "other_changes_among_the_surface's_own_bonds": "O79–H106 formed, and O69–H106 parted", "bonded_neighbours_Å": {"O105": "Al75 1.78, Mo148 1.80", "Si109": "O149 1.68, C110 1.86, C114 1.86, C118 1.87", "Mo148": "O150 1.66, O105 1.80, O149 1.84, Cl151 2.33, Cl152 2.51", "O149": "Si109 1.68, Mo148 1.84"}, "bader_charges_e": {"O105": -1.2, "Si109": 3.03, "Mo148": 2.65, "O149": -1.31}, "gap_eV": {"r²SCAN+rVV10": 2.05, "HSE06-D3(BJ)": 3.04}, "dipole_e_Å": -0.28}]}], "rates": {"celsius": [250, 400, 550], "gas_pressure_Pa": 10, "log10_collisions_with_a_site_per_second": [4.2, 4.2, 4.1], "the_whole_molecule": {"vibrations": "estimated", "entropy_of_adsorption_J_per_mol_K_at_400_C_and_1_bar": -198, "desorption": {"log10_rate_constant_per_second": {"r²SCAN+rVV10": [12.6, "at once", "at once"], "rev-vdW-DF2": ["at once", "at once", "at once"], "optB88-vdW": [12.2, "at once", "at once"], "HSE06-D3(BJ)": [11.9, "at once", "at once"], "ωB97M-V": [12.5, "at once", "at once"]}}, "log10_share_of_sites_taken_if_it_did_not_react": {"r²SCAN+rVV10": [-8.4, -9.7, -10.6], "rev-vdW-DF2": [-10.5, -11.4, -11.9], "optB88-vdW": [-8.0, -9.4, -10.3], "HSE06-D3(BJ)": [-7.7, -9.2, -10.1], "ωB97M-V": [-8.3, -9.6, -10.5], "spread": [2.8, 2.2, 1.8]}}, "reactions": [{"equation": "O–H* + MoO₂Cl₂ → O–MoO₂Cl* + HCl"}, {"equation": "O–[C₃H₉Si]* + MoO₂Cl₂ → O–MoOCl₂(O[C₃H₉Si])*, where the inhibitor's group is in square brackets", "note": "By r²SCAN+rVV10 at 400 °C its product mostly falls back, so its rate rests on the assumed further step, and would be higher if that is quicker.", "vibrations": "estimated", "over_its_transition_state_from_the_bound_molecule": {"log10_prefactor_per_second_at_400_C": 13.2, "log10_rate_constant_per_second": {"r²SCAN+rVV10": [-0.9, 2.2, 4.2], "rev-vdW-DF2": [0.2, 3.1, 4.9], "optB88-vdW": [-0.4, 2.7, 4.6], "HSE06-D3(BJ)": [-1.4, 1.8, 3.9], "ωB97M-V": [-1.2, 2.0, 4.1], "spread": [1.6, 1.3, 1.0]}}, "log10_rate_per_site_per_second_if_it_were_the_only_reaction": {"r²SCAN+rVV10": [-9.6, -10.4, -11.1], "rev-vdW-DF2": [-11.0, -11.7, -12.2], "optB88-vdW": [-9.1, -10.2, -10.9], "HSE06-D3(BJ)": [-9.2, -9.8, -10.6], "ωB97M-V": [-9.7, -10.6, -11.3], "spread": [1.9, 1.9, 1.6]}}]}}, "on_the_layer_with_one_molecule_missing": {"doubts": ["Some of these results are doubtful; see the notes after them."], "the_layer_alone": {"room_above_the_roomiest_site_Å": 3.9, "gap_eV": {"r²SCAN+rVV10": 4.33, "HSE06-D3(BJ)": 5.24}, "band_edges_from_the_vacuum_eV": {"r²SCAN+rVV10": {"highest_filled": -6.54, "lowest_empty": -2.21}, "HSE06-D3(BJ)": {"highest_filled": -7.23, "lowest_empty": -1.99}}, "dipole_e_Å": -0.3}, "binding": {"value": {"quantity": "adsorption energy of the whole precursor, which is negative where it binds", "eV": {"r²SCAN+rVV10": -1.25, "HSE06-D3(BJ)": -1.26, "optB88-vdW": -1.2, "rev-vdW-DF2": -0.95, "ωB97M-V": -1.26}, "agreement": "The slab's 5 methods with dispersion agree on the sign, and span 0.31 eV, or 25% of r²SCAN+rVV10's value."}, "held_by": "bonding of its O to the face's Al and bonding of its Mo to the face's O", "shortest_distances_Å": {"its Mo to the face's O": 2.24, "its O to the face's Al": 2.0}, "height_of_its_Mo_above_the_undisturbed_layer's_highest_heavy_atom_Å": -1.5, "bader_charge_of_the_bound_molecule_e": -0.22, "notes": ["HSE06-D3(BJ)'s values are less sure, since the program warned of the bound precursor (dispersion reference change)."]}, "reactions": [{"sort": "exchange of its Cl with the face's O–H", "equation": "O–H* + MoO₂Cl₂ → O–MoO₂Cl* + HCl", "outcome": "DFT converged a saddle, which in the learned potential leads from the whole precursor to the products. On the way in between the inhibitors, the potential found no hump that lay above both its own top of the reaction and a level 1.1 eV under the gas.", "values": [{"quantity": "energy of the saddle, from the layer and the gas apart", "eV": {"r²SCAN+rVV10": -0.07, "HSE06-D3(BJ)": -0.17, "optB88-vdW": -0.07, "rev-vdW-DF2": 0.12, "ωB97M-V": 0.04}, "agreement": "The slab's 5 methods with dispersion disagree on the sign, and span 0.29 eV, about a value near zero."}, {"quantity": "barrier, from the bound precursor to the saddle", "eV": {"r²SCAN+rVV10": 1.18, "HSE06-D3(BJ)": 1.09, "optB88-vdW": 1.13, "rev-vdW-DF2": 1.07, "ωB97M-V": 1.3}, "agreement": "The slab's 5 methods with dispersion span 0.23 eV, or 19% of r²SCAN+rVV10's value."}, {"quantity": "reaction energy with all the products on the surface, from the layer and the gas apart", "eV": {"r²SCAN+rVV10": -0.63, "HSE06-D3(BJ)": -0.85, "optB88-vdW": -0.72, "rev-vdW-DF2": -0.47, "ωB97M-V": -0.67}, "agreement": "The slab's 5 methods with dispersion agree on the sign, and span 0.38 eV, or 60% of r²SCAN+rVV10's value."}, {"quantity": "reaction energy with its last product in the gas, from the layer and the gas apart", "eV": {"r²SCAN+rVV10": -0.24, "HSE06-D3(BJ)": -0.44, "optB88-vdW": -0.29, "rev-vdW-DF2": -0.12, "ωB97M-V": -0.31}, "agreement": "The slab's 5 methods with dispersion agree on the sign, and span 0.32 eV, or 133% of r²SCAN+rVV10's value."}], "states": [{"state": "the reaction's top", "energy_eV": -0.07, "lengths_Å": {"H104–Cl139": 1.43, "Mo136–O103": 1.93, "O103–H104": 1.38, "Mo136–Cl139": 2.85}, "height_of_its_Mo_above_the_undisturbed_layer's_highest_heavy_atom_Å": -0.8, "bonded_neighbours_Å": {"O103": "Al84 1.78, Mo136 1.93", "H104": "Cl139 1.43", "Mo136": "O137 1.68, O138 1.69, O103 1.93, Cl140 2.27, Cl139 2.85", "Cl139": "H104 1.43, Mo136 2.85"}, "bader_charges_e": {"O103": -1.33, "H104": 0.49, "Mo136": 2.56, "Cl139": -0.53}, "gap_eV": {"r²SCAN+rVV10": 2.76, "HSE06-D3(BJ)": 3.78}, "dipole_e_Å": -0.72}, {"state": "the products on the surface", "energy_eV": -0.63, "lengths_Å": {"H104–Cl139": 1.29, "Mo136–O103": 1.82, "O103–H104": 5.84, "Mo136–Cl139": 5.34}, "height_of_its_Mo_above_the_undisturbed_layer's_highest_heavy_atom_Å": -1.1, "bonded_neighbours_Å": {"O103": "Al84 1.76, Mo136 1.82", "H104": "Cl139 1.29", "Mo136": "O138 1.69, O137 1.70, O103 1.82, Cl140 2.27", "Cl139": "H104 1.29"}, "bader_charges_e": {"O103": -1.27, "H104": 0.33, "Mo136": 2.58, "Cl139": -0.34}, "gap_eV": {"r²SCAN+rVV10": 3.2, "HSE06-D3(BJ)": 4.18}, "dipole_e_Å": -0.68}, {"state": "the surface without what leaves", "energy_eV": -0.24, "lengths_Å": {"Mo136–O103": 1.82}, "height_of_its_Mo_above_the_undisturbed_layer's_highest_heavy_atom_Å": -1.2, "bonded_neighbours_Å": {"O103": "Al84 1.76, Mo136 1.82", "Mo136": "O138 1.69, O137 1.69, O103 1.82, Cl140 2.28"}, "bader_charges_e": {"O103": -1.28, "Mo136": 2.58}, "gap_eV": {"r²SCAN+rVV10": 3.17, "HSE06-D3(BJ)": 4.16}, "dipole_e_Å": -0.72}], "positions_Å": {"the reaction's top": "Al84 7.93 10.82 15.66; O103 8.00 9.99 17.24; H104 8.07 8.67 17.65; Mo136 6.76 10.37 18.67; O137 5.25 9.97 18.04; O138 6.78 12.06 18.66; Cl139 7.76 7.70 18.66; Cl140 6.74 9.95 20.90"}}, {"sort": "an attack across the Si–O bond that anchors the inhibitor", "equation": "O–[C₃H₉Si]* + MoO₂Cl₂ → O–MoO₂Cl* + [C₃H₉Si]Cl", "outcome": "DFT converged a saddle, which in the learned potential leads from the whole precursor to the products. On the way in between the inhibitors, the potential found no hump that lay above both its own top of the reaction and a level 1.1 eV under the gas.", "values": [{"quantity": "energy of the saddle, from the layer and the gas apart", "eV": {"r²SCAN+rVV10": 0.14, "HSE06-D3(BJ)": 0.07, "optB88-vdW": 0.09, "rev-vdW-DF2": 0.27, "ωB97M-V": 0.17}, "agreement": "The slab's 5 methods with dispersion agree on the sign, and span 0.20 eV, or 143% of r²SCAN+rVV10's value."}, {"quantity": "barrier, from the bound precursor to the saddle", "eV": {"r²SCAN+rVV10": 1.39, "HSE06-D3(BJ)": 1.33, "optB88-vdW": 1.29, "rev-vdW-DF2": 1.23, "ωB97M-V": 1.42}, "agreement": "The slab's 5 methods with dispersion span 0.19 eV, or 14% of r²SCAN+rVV10's value."}, {"quantity": "reaction energy with all the products on the surface, from the layer and the gas apart", "eV": {"r²SCAN+rVV10": -0.76, "HSE06-D3(BJ)": -0.92, "optB88-vdW": -0.8, "rev-vdW-DF2": -0.6, "ωB97M-V": -0.79}, "agreement": "The slab's 5 methods with dispersion agree on the sign, and span 0.32 eV, or 42% of r²SCAN+rVV10's value."}, {"quantity": "reaction energy with its last product in the gas, from the layer and the gas apart", "eV": {"r²SCAN+rVV10": -0.31, "HSE06-D3(BJ)": -0.33, "optB88-vdW": -0.15, "rev-vdW-DF2": -0.21, "ωB97M-V": -0.26}, "agreement": "The slab's 5 methods with dispersion agree on the sign, and span 0.18 eV, or 58% of r²SCAN+rVV10's value."}], "states": [{"state": "the reaction's top", "energy_eV": 0.14, "lengths_Å": {"Si110–Cl139": 2.38, "Mo136–O106": 1.94, "Si110–O106": 2.08, "Mo136–Cl139": 2.56}, "height_of_its_Mo_above_the_undisturbed_layer's_highest_heavy_atom_Å": -1.3, "bonded_neighbours_Å": {"O106": "Al75 1.84, Mo136 1.94, Si110 2.08", "Si110": "C119 1.87, C115 1.87, C111 1.89, O106 2.08, Cl139 2.38", "Mo136": "O137 1.67, O138 1.75, O106 1.94, Cl140 2.33, Cl139 2.56", "Cl139": "Si110 2.38, Mo136 2.56"}, "bader_charges_e": {"O106": -1.38, "Si110": 2.92, "Mo136": 2.6, "Cl139": -0.66}, "gap_eV": {"r²SCAN+rVV10": 2.51, "HSE06-D3(BJ)": 3.55}, "dipole_e_Å": -0.44}, {"state": "the products on the surface", "energy_eV": -0.76, "lengths_Å": {"Si110–Cl139": 2.08, "Mo136–O106": 1.81, "Si110–O106": 3.78, "Mo136–Cl139": 3.88}, "height_of_its_Mo_above_the_undisturbed_layer's_highest_heavy_atom_Å": -1.4, "bonded_neighbours_Å": {"O106": "Mo136 1.81, Al75 1.84", "Si110": "C111 1.86, C115 1.86, C119 1.87, Cl139 2.08", "Mo136": "O137 1.67, O138 1.77, O106 1.81, Cl140 2.26", "Cl139": "Si110 2.08"}, "bader_charges_e": {"O106": -1.19, "Si110": 2.95, "Mo136": 2.61, "Cl139": -0.8}, "gap_eV": {"r²SCAN+rVV10": 2.91, "HSE06-D3(BJ)": 3.92}, "dipole_e_Å": -0.45}, {"state": "the surface without what leaves", "energy_eV": -0.31, "lengths_Å": {"Mo136–O106": 1.8}, "height_of_its_Mo_above_the_undisturbed_layer's_highest_heavy_atom_Å": -1.5, "bonded_neighbours_Å": {"O106": "Mo136 1.80, Al75 1.83", "Mo136": "O137 1.67, O138 1.78, O106 1.80, Cl140 2.27"}, "bader_charges_e": {"O106": -1.18, "Mo136": 2.62}, "gap_eV": {"r²SCAN+rVV10": 2.91, "HSE06-D3(BJ)": 3.93}, "dipole_e_Å": -0.52}]}], "rates": {"celsius": [250, 400, 550], "gas_pressure_Pa": 10, "log10_collisions_with_a_site_per_second": [4.2, 4.2, 4.1], "the_whole_molecule": {"vibrations": "estimated", "entropy_of_adsorption_J_per_mol_K_at_400_C_and_1_bar": -189, "desorption": {"log10_prefactor_per_second_at_400_C": 17.8, "arrhenius_activation_energy_eV_at_400_C": {"r²SCAN+rVV10": 1.24, "rev-vdW-DF2": 0.95, "optB88-vdW": 1.19, "HSE06-D3(BJ)": 1.25, "ωB97M-V": 1.25}, "log10_rate_constant_per_second": {"r²SCAN+rVV10": [5.8, 8.5, 10.2], "rev-vdW-DF2": [8.7, 10.7, 12.0], "optB88-vdW": [6.3, 8.9, 10.5], "HSE06-D3(BJ)": [5.7, 8.4, 10.1], "ωB97M-V": [5.7, 8.5, 10.1], "spread": [3.0, 2.3, 1.9]}}, "log10_share_of_sites_taken_if_it_did_not_react": {"r²SCAN+rVV10": [-1.6, -4.3, -6.1], "rev-vdW-DF2": [-4.4, -6.6, -7.9], "optB88-vdW": [-2.1, -4.7, -6.4], "HSE06-D3(BJ)": [-1.5, -4.3, -6.0], "ωB97M-V": [-1.5, -4.3, -6.0], "spread": [2.9, 2.3, 1.9]}}, "reactions": [{"equation": "O–H* + MoO₂Cl₂ → O–MoO₂Cl* + HCl", "vibrations": "calculated and estimated", "over_its_transition_state_from_the_bound_molecule": {"log10_prefactor_per_second_at_400_C": 13.2, "arrhenius_activation_energy_eV_at_400_C": {"r²SCAN+rVV10": 1.18, "rev-vdW-DF2": 1.07, "optB88-vdW": 1.13, "HSE06-D3(BJ)": 1.09, "ωB97M-V": 1.3}, "log10_rate_constant_per_second": {"r²SCAN+rVV10": [1.8, 4.4, 6.0], "rev-vdW-DF2": [2.9, 5.2, 6.7], "optB88-vdW": [2.4, 4.8, 6.3], "HSE06-D3(BJ)": [2.7, 5.1, 6.6], "ωB97M-V": [0.7, 3.5, 5.2], "spread": [2.2, 1.7, 1.5]}}, "log10_reverse_rate_constant_per_second": {"r²SCAN+rVV10": [7.4, 8.7, 9.5], "rev-vdW-DF2": [7.1, 8.5, 9.4], "optB88-vdW": [6.5, 8.0, 9.0], "HSE06-D3(BJ)": [6.3, 7.8, 8.8], "ωB97M-V": [5.9, 7.5, 8.5], "spread": [1.5, 1.2, 1.0]}, "desorption_of_its_by_product": {"log10_prefactor_per_second_at_400_C": 15.6, "arrhenius_activation_energy_eV_at_400_C": {"r²SCAN+rVV10": 0.37, "rev-vdW-DF2": 0.33, "optB88-vdW": 0.41, "HSE06-D3(BJ)": 0.39, "ωB97M-V": 0.34}, "log10_rate_constant_per_second": {"r²SCAN+rVV10": [12.0, 12.8, "at once"], "rev-vdW-DF2": [12.4, 13.1, "at once"], "optB88-vdW": [11.6, 12.5, 13.0], "HSE06-D3(BJ)": [11.8, 12.7, 13.2], "ωB97M-V": [12.2, 13.0, "at once"], "spread": [0.8, 0.6, null]}}, "log10_chance_that_a_colliding_molecule_reacts_before_it_leaves": {"r²SCAN+rVV10": [-4.0, -4.1, -4.2], "rev-vdW-DF2": [-5.8, -5.5, -5.3], "optB88-vdW": [-3.9, -4.1, -4.2], "HSE06-D3(BJ)": [-3.0, -3.4, -3.6], "ωB97M-V": [-5.1, -5.0, -4.9], "spread": [2.8, 2.1, 1.7]}, "log10_rate_per_site_per_second_if_it_were_the_only_reaction": {"r²SCAN+rVV10": [0.2, 0.0, -0.1], "rev-vdW-DF2": [-1.6, -1.4, -1.2], "optB88-vdW": [0.3, 0.0, -0.1], "HSE06-D3(BJ)": [1.2, 0.8, 0.5], "ωB97M-V": [-0.9, -0.8, -0.8], "spread": [2.8, 2.2, 1.7]}}, {"equation": "O–[C₃H₉Si]* + MoO₂Cl₂ → O–MoO₂Cl* + [C₃H₉Si]Cl, where the inhibitor's group is in square brackets", "vibrations": "calculated and estimated", "over_its_transition_state_from_the_bound_molecule": {"log10_prefactor_per_second_at_400_C": 12.2, "log10_rate_constant_per_second": {"r²SCAN+rVV10": [-2.4, 0.8, 2.9], "rev-vdW-DF2": [-0.9, 2.0, 3.9], "optB88-vdW": [-1.5, 1.6, 3.5], "HSE06-D3(BJ)": [-1.9, 1.3, 3.2], "ωB97M-V": [-2.8, 0.6, 2.7], "spread": [1.9, 1.4, 1.2]}}, "log10_rate_per_site_per_second_if_it_were_the_only_reaction": {"r²SCAN+rVV10": [-4.1, -3.6, -3.2], "rev-vdW-DF2": [-5.3, -4.5, -4.0], "optB88-vdW": [-3.5, -3.2, -2.9], "HSE06-D3(BJ)": [-3.4, -3.0, -2.8], "ωB97M-V": [-4.3, -3.7, -3.3], "spread": [1.9, 1.5, 1.2]}}]}, "notes_on_the_results": {"doubts": ["D3's coefficients for Mo switch near these structures, by a step of about 0.09 eV for each such atom, so HSE06-D3(BJ)'s values are less sure."]}}, "run_times": ["annealing of the layer with the learned potential PET-MAD and D3(BJ), 2 runs (135 to 147 atoms): 299 to 475 s each on 16 vCPUs (AMD EPYC, Intel Xeon).", "search for the precursor's poses on the layer with the learned potential PET-MAD and D3(BJ), 2 runs (140 to 152 atoms): 605 to 926 s each on 16 vCPUs (AMD EPYC, Intel Xeon).", "search for the precursor's reaction in the layer with the learned potential PET-MAD and D3(BJ), 4 runs (140 to 152 atoms): 2,886 to 5,691 s each on 16 vCPUs (AMD EPYC, Intel Xeon).", "r²SCAN+rVV10 relaxation of a molecule in the DFT code, with the learned potential PET-MAD choosing the steps, 3 runs (2 to 14 atoms): 15 to 202 s each on 8 vCPUs (AMD EPYC, Intel Xeon).", "r²SCAN+rVV10 single point of a molecule in the DFT code, with a search for lower electronic states, 3 runs (2 to 14 atoms): 16 to 129 s each on 8 vCPUs (AMD EPYC, Intel Xeon).", "r²SCAN+rVV10 relaxation, with the learned potential PET-MAD choosing the steps, 17 runs (126 to 152 atoms): 30 to 159 s each on 16 vCPUs (AMD EPYC, Intel Xeon).", "anneals by molecular dynamics, and relaxations with a learned potential, and not DFT, 7 runs (140 to 152 atoms): 126 to 255 s each on one shared H100.", "r²SCAN+rVV10 single point, with a search for lower electronic states, 15 runs (126 to 152 atoms): 43 to 245 s each on 16 vCPUs (AMD EPYC, Intel Xeon).", "r²SCAN+rVV10 search for a saddle in the DFT code, with the learned potential PET-MAD choosing the steps, 4 runs (140 to 152 atoms): 62 to 336 s each on 16 vCPUs (AMD EPYC, Intel Xeon).", "rev-vdW-DF2 single point, with a search for lower electronic states, 2 runs (135 to 147 atoms): 32 to 36 s each on 16 vCPUs (AMD EPYC).", "optB88-vdW single point, with a search for lower electronic states, 2 runs (135 to 147 atoms): 47 to 50 s each on 16 vCPUs (Intel Xeon).", "HSE06-D3(BJ) single point, with a search for lower electronic states, 2 runs (135 to 147 atoms): 151 to 236 s each on 16 vCPUs (AMD EPYC, Intel Xeon).", "ωB97M-V single point, with a search for lower electronic states, 2 runs (135 to 147 atoms): 524 to 573 s each on 16 vCPUs (AMD EPYC, Intel Xeon).", "rev-vdW-DF2 single point of a molecule in the DFT code, with a search for lower electronic states, 3 runs (2 to 14 atoms): 15 to 33 s each on 8 vCPUs (AMD EPYC, Intel Xeon).", "optB88-vdW single point of a molecule in the DFT code, with a search for lower electronic states, 3 runs (2 to 14 atoms): 11 to 145 s each on 8 vCPUs (AMD EPYC, Intel Xeon).", "HSE06-D3(BJ) single point of a molecule in the DFT code, with a search for lower electronic states, 3 runs (2 to 14 atoms): 14 to 184 s each on 8 vCPUs (AMD EPYC, Intel Xeon).", "ωB97M-V single point of a molecule in the DFT code, with a search for lower electronic states, 3 runs (2 to 14 atoms): 35 to 333 s each on 8 vCPUs (AMD EPYC, Intel Xeon).", "rev-vdW-DF2 single points on 6 structures in the DFT code, with a search for lower electronic states (152 atoms): 209 s on 16 vCPUs (AMD EPYC).", "optB88-vdW single points on 6 structures in the DFT code, with a search for lower electronic states (152 atoms): 309 s on 16 vCPUs (AMD EPYC).", "HSE06-D3(BJ) single points on 6 structures in the DFT code, with a search for lower electronic states (152 atoms): 901 s on 16 vCPUs (AMD EPYC).", "ωB97M-V single points on 6 structures in the DFT code, with a search for lower electronic states (152 atoms): 2,877 s on 16 vCPUs (AMD EPYC).", "r²SCAN+rVV10 force constants by finite differences in the DFT code, 6 runs (135 to 152 atoms): 83 to 662 s each on 16 vCPUs (AMD EPYC, Intel Xeon).", "r²SCAN+rVV10 force constants by finite differences in the DFT code (5 atoms): 143 s on 8 vCPUs (AMD EPYC).", "rev-vdW-DF2 single points on 7 structures in the DFT code, with a search for lower electronic states (140 atoms): 392 s on 16 vCPUs (AMD EPYC).", "optB88-vdW single points on 7 structures in the DFT code, with a search for lower electronic states (140 atoms): 252 s on 16 vCPUs (AMD EPYC).", "HSE06-D3(BJ) single points on 7 structures in the DFT code, with a search for lower electronic states (140 atoms): 2,149 s on 16 vCPUs (Intel Xeon).", "ωB97M-V single points on 7 structures in the DFT code, with a search for lower electronic states (140 atoms): 6,562 s on 16 vCPUs (Intel Xeon)."]}